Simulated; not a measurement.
{"pair": "V–Pb", "atomic_numbers": [23, 82], "series": ["Short-range repulsion between V and another atom", "Short-range repulsion between Pb and another atom"], "about": "The energy of two neutral atoms as they're pushed together, over that of the separate atoms in the same method. It sets how an ion scatters and slows in plasma etching, sputtering and implantation. Each value is that of the lowest electronic state found with the nuclei at rest. A real collision can be too fast to stay in that state, and can eject electrons, and in a solid the neighbours change the last few eV.", "method": "All-electron calculations in PySCF, spin-unrestricted, with scalar relativity (spin-free X2C), Gaussian nuclei, density fitting and no spin–orbit coupling. The basis is Dyall's uncontracted all-electron triple-zeta one, to which we added even-tempered diffuse functions, and d and f functions in its gaps. It has no counterpoise correction. Of the functionals, r²SCAN is the main one, and only ωB97M-V has a term for dispersion.", "search": "At each distance r²SCAN searched the spins and the numbers of filled σ, π, δ and φ orbitals, in the like double-zeta basis, with real orbitals and the symmetry C2v. It moved one electron at a time, tried the neighbouring distances' configurations and orbitals, and tried opposite spins on the two atoms. The other methods ranked up to twelve of its configurations within 2 eV of its lowest, in that basis. Its own lowest few and each of theirs were then run in the triple-zeta basis, where each method gives its lowest. They all start from r²SCAN's orbitals, so they can miss a state that it puts higher or lacks, as where Hartree–Fock would part the two spins further, or slide into another of the same symmetry. No solution's stability was tested, so one may be a saddle point, and too high. For each free atom, up to eight within 2 eV were run in every method. A d-block atom was also run from every high-spin filling of its s and d orbitals, and of their hybrids. Under about 100 eV, Hartree–Fock then made a like search of its own for the pair, and gives the lower of its two results. MP2 and CCSD(T) weren't run on that search's states.", "correlated_methods": "CCSD(T) is unrestricted MP2 in the triple-zeta basis, plus the difference between CCSD(T) and MP2 in the double-zeta one, without its highest empty orbitals. For the pair it's the lowest over the configurations that are lowest in r²SCAN, ωB97M-V or MP2. A run with an amplitude over 0.6 has broken down, and isn't counted, for the pair or for an atom. CCSD(T) also needs the same Hartree–Fock determinant in both bases. So under 100 eV it isn't given where a jump in the difference between their MP2 correlation energies suggests otherwise, as at about 0.2% of points. MP2 and CCSD(T) correlate the outer 33 of the 105 electrons, and are given only at distances where a gap still lies between those and the rest. In MP2 tests of four heavy pairs that freeze shallow shells, that raised the repulsion by up to 4% at 20 to 110 eV, and by up to 16% at a few eV.", "formulas": "ZBL, Kr–C and Molière aren't calculations of this pair. They're the general screened Coulomb formulas that simulators of sputtering and implantation use, with the last two on Firsov's screening length, as in SDTrimSP's manual (Mutzke et al., report IPP 2019-02).", "numerical_checks": "A sample of 89 pairs was searched again, about twice as widely. Atoms with open d shells are the hardest to search, and there is one such atom in 39 of those pairs, and two in 14. Of the sample's 1845 distances, the second search was over 0.05 eV lower at 5 (at worst by 0.08 eV, for Mg–La at 2.2 Å, or 4% of its energy of 2.11 eV), and the first at 4 (at worst by 0.12 eV, for Br–Zr at 2 Å, or 7.1% of its energy of -1.67 eV). At 24 test geometries of 12 pairs, a much finer grid, exact integrals on the same density, and dropping fewer nearly dependent functions each moved r²SCAN's repulsion by at most 0.004 eV, and at most 0.7%.", "lab_check": "This sort of pair hasn't been checked against measurements, which we have only for pairs of noble gases. Pairs of noble gases missed our check against 26 curves of 14 pairs, which were fitted to the scattering of fast beams between 1954 and 1974, and mostly come from one review (Leonas, Sov. Phys. Usp. 15, 266 (1973)). At the middles of those curves, from 0.4 to 78 eV, r²SCAN's closest approach is off by a mean 5.4% (the mark was 5%, the signed mean is +3.7% and the worst 13%), CCSD(T)'s by 5.4% and the ZBL formula's by 9.7%. In its changes between pairs, of a mean 0.61 Å, r²SCAN is off by 21% (the mark was a third), with the right sign in 219 of the 222 over 0.1 Å.", "doubts": ["CCSD(T) puts the free V atom's configuration that is lowest in r²SCAN 0.3 eV over another. So the two methods' curves end in unlike atoms, and r²SCAN's last few eV are less sure, as are the formulas' errors against them.", "All the methods lack spin–orbit coupling, which is strong in Pb. In rough tests of six pairs with W, Pt, Pb or Bi (smeared r²SCAN without spin, in the double-zeta basis), it raised the repulsion by 8 to 48% at 2 to 5 eV, and moved it by up to 5% near 35 eV, and by at most 0.6% over 200 eV. So the last few eV are probably too low, and the free atom's spin needn't be the real one's.", "Some of these results are doubtful; see the notes after them."], "free_atoms_in_r²SCAN": {"V": {"spin": 5, "highest_filled_level_eV": -2.8, "spin_in_other_methods": {"ωB97M-V": 3, "Hartree–Fock": 3, "CCSD(T)": 3}}, "Pb": {"spin": 2, "highest_filled_level_eV": -4.2}}, "energies_eV": [{"distance_Å": 0.3, "r²SCAN": 10483.3, "LDA": 10459.1, "PBE0": 10477.4, "ωB97M-V": 10482.4, "Hartree–Fock": 10496.2, "ZBL": 11231.3, "Kr–C": 10300.3, "Molière": 11055.2}, {"distance_Å": 0.35, "r²SCAN": 6993.6, "LDA": 6973.3, "PBE0": 6989.0, "ωB97M-V": 6993.1, "Hartree–Fock": 7006.1, "ZBL": 7504.2, "Kr–C": 6844.0, "Molière": 7698.7}, {"distance_Å": 0.4, "r²SCAN": 4779.3, "LDA": 4763.3, "PBE0": 4775.7, "ωB97M-V": 4778.8, "Hartree–Fock": 4787.5, "ZBL": 5190.7, "Kr–C": 4698.0, "Molière": 5525.5}, {"distance_Å": 0.45, "r²SCAN": 3379.8, "LDA": 3366.3, "PBE0": 3377.0, "ωB97M-V": 3379.7, "Hartree–Fock": 3387.1, "MP2": 3380.2, "CCSD(T)": 3381.8, "ZBL": 3691.2, "Kr–C": 3310.8, "Molière": 4051.5}, {"distance_Å": 0.5, "r²SCAN": 2461.1, "LDA": 2449.3, "PBE0": 2459.0, "ωB97M-V": 2461.5, "Hartree–Fock": 2468.9, "MP2": 2462.1, "CCSD(T)": 2463.7, "ZBL": 2684.6, "Kr–C": 2384.6, "Molière": 3017.9}, {"distance_Å": 0.6, "r²SCAN": 1363.1, "LDA": 1353.6, "PBE0": 1361.6, "ωB97M-V": 1363.6, "Hartree–Fock": 1370.9, "MP2": 1364.0, "CCSD(T)": 1365.6, "ZBL": 1496.4, "Kr–C": 1303.3, "Molière": 1731.2}, {"distance_Å": 0.7, "r²SCAN": 776.9, "LDA": 769.6, "PBE0": 775.8, "ωB97M-V": 777.4, "Hartree–Fock": 783.7, "MP2": 777.1, "CCSD(T)": 778.7, "ZBL": 879.1, "Kr–C": 751.1, "Molière": 1024.2}, {"distance_Å": 0.8, "r²SCAN": 464.8, "LDA": 458.9, "PBE0": 464.1, "ωB97M-V": 465.3, "Hartree–Fock": 471.5, "MP2": 464.3, "CCSD(T)": 466.1, "ZBL": 537.1, "Kr–C": 449.9, "Molière": 619.2}, {"distance_Å": 0.9, "r²SCAN": 291.9, "LDA": 286.8, "PBE0": 291.3, "ωB97M-V": 292.2, "Hartree–Fock": 298.6, "MP2": 290.8, "CCSD(T)": 292.8, "ZBL": 338.3, "Kr–C": 277.2, "Molière": 380.4}, {"distance_Å": 1.0, "r²SCAN": 190.2, "LDA": 185.7, "PBE0": 189.8, "ωB97M-V": 190.4, "Hartree–Fock": 196.9, "MP2": 188.7, "CCSD(T)": 190.8, "ZBL": 218.7, "Kr–C": 174.3, "Molière": 236.6}, {"distance_Å": 1.1, "r²SCAN": 127.2, "LDA": 123.1, "PBE0": 126.9, "ωB97M-V": 127.2, "Hartree–Fock": 133.5, "MP2": 125.6, "CCSD(T)": 127.6, "ZBL": 144.5, "Kr–C": 111.4, "Molière": 148.7}, {"distance_Å": 1.2, "r²SCAN": 85.62, "LDA": 82.02, "PBE0": 85.53, "ωB97M-V": 85.74, "Hartree–Fock": 90.71, "MP2": 84.27, "CCSD(T)": 86.12, "ZBL": 97.43, "Kr–C": 72.03, "Molière": 94.2}, {"distance_Å": 1.3, "r²SCAN": 56.81, "LDA": 53.81, "PBE0": 57.04, "ωB97M-V": 57.55, "Hartree–Fock": 61.7, "MP2": 57.02, "CCSD(T)": 57.53, "ZBL": 66.87, "Kr–C": 47.01, "Molière": 60.1}, {"distance_Å": 1.4, "r²SCAN": 37.52, "LDA": 34.82, "PBE0": 37.81, "ωB97M-V": 38.19, "Hartree–Fock": 42.37, "MP2": 37.94, "CCSD(T)": 38.12, "ZBL": 46.66, "Kr–C": 30.92, "Molière": 38.58}, {"distance_Å": 1.5, "r²SCAN": 24.68, "LDA": 22.25, "PBE0": 25.01, "ωB97M-V": 25.3, "Hartree–Fock": 29.27, "MP2": 25.25, "CCSD(T)": 25.19, "ZBL": 33.05, "Kr–C": 20.45, "Molière": 24.89}, {"distance_Å": 1.6, "r²SCAN": 16.15, "LDA": 13.96, "PBE0": 16.5, "ωB97M-V": 16.73, "Hartree–Fock": 20.38, "MP2": 16.79, "CCSD(T)": 16.59, "ZBL": 23.73, "Kr–C": 13.6, "Molière": 16.13}, {"distance_Å": 1.8, "r²SCAN": 6.296, "LDA": 4.666, "PBE0": 6.645, "ωB97M-V": 6.88, "Hartree–Fock": 9.632, "MP2": 6.78, "CCSD(T)": 6.613, "ZBL": 12.68, "Kr–C": 6.091, "Molière": 6.849}, {"distance_Å": 2.0, "r²SCAN": 1.666, "LDA": 0.319, "PBE0": 1.998, "ωB97M-V": 2.212, "Hartree–Fock": 4.527, "MP2": 1.121, "CCSD(T)": 1.986, "ZBL": 7.048, "Kr–C": 2.763, "Molière": 2.945}, {"distance_Å": 2.2, "r²SCAN": -0.29, "LDA": -1.443, "PBE0": 0.009, "ωB97M-V": 0.064, "Hartree–Fock": 1.703, "MP2": 0.122, "CCSD(T)": 0.082, "ZBL": 4.037, "Kr–C": 1.267, "Molière": 1.279}, {"distance_Å": 2.4, "r²SCAN": -1.244, "LDA": -2.445, "PBE0": -1.085, "ωB97M-V": -0.969, "Hartree–Fock": 0.221, "MP2": -0.857, "CCSD(T)": -1.116, "ZBL": 2.367, "Kr–C": 0.586, "Molière": 0.56}], "closest_approach": {"about": "The turning point of a head-on collision with that energy in the centre-of-mass frame, by interpolating each method's energies.", "values": [{"energy_eV": 1, "distance_Å": {"r²SCAN": 2.052, "LDA": 1.954, "PBE0": 2.083, "ωB97M-V": 2.094, "Hartree–Fock": 2.267, "MP2": 2.015, "CCSD(T)": 2.088, "ZBL": 2.737, "Kr–C": 2.261, "Molière": 2.259}, "formulas'_errors_in_%_of_r²SCAN's_distance": {"ZBL": 33.4, "Kr–C": 10.2, "Molière": 10.1}, "of_the_methods_but_Hartree–Fock": {"spread_in_%_of_r²SCAN's_distance": 6.8, "against_ZBL": "all stop the atoms closer together"}}, {"energy_eV": 3, "distance_Å": {"r²SCAN": 1.923, "LDA": 1.859, "PBE0": 1.94, "ωB97M-V": 1.953, "Hartree–Fock": 2.096, "MP2": 1.9, "CCSD(T)": 1.939, "ZBL": 2.31, "Kr–C": 1.979, "Molière": 1.996}, "formulas'_errors_in_%_of_r²SCAN's_distance": {"ZBL": 20.1, "Kr–C": 2.9, "Molière": 3.8}, "of_the_methods_but_Hartree–Fock": {"spread_in_%_of_r²SCAN's_distance": 4.9, "against_ZBL": "all stop the atoms closer together"}}, {"energy_eV": 10, "distance_Å": {"r²SCAN": 1.706, "LDA": 1.667, "PBE0": 1.714, "ωB97M-V": 1.719, "Hartree–Fock": 1.79, "MP2": 1.723, "CCSD(T)": 1.714, "ZBL": 1.879, "Kr–C": 1.676, "Molière": 1.711}, "formulas'_errors_in_%_of_r²SCAN's_distance": {"ZBL": 10.2, "Kr–C": -1.8, "Molière": 0.3}, "of_the_methods_but_Hartree–Fock": {"spread_in_%_of_r²SCAN's_distance": 3.3, "against_ZBL": "all stop the atoms closer together"}}, {"energy_eV": 30, "distance_Å": {"r²SCAN": 1.453, "LDA": 1.434, "PBE0": 1.456, "ωB97M-V": 1.459, "Hartree–Fock": 1.493, "MP2": 1.458, "CCSD(T)": 1.458, "ZBL": 1.529, "Kr–C": 1.407, "Molière": 1.457}, "formulas'_errors_in_%_of_r²SCAN's_distance": {"ZBL": 5.2, "Kr–C": -3.2, "Molière": 0.3}, "of_the_methods_but_Hartree–Fock": {"spread_in_%_of_r²SCAN's_distance": 1.7, "against_ZBL": "all stop the atoms closer together"}}, {"energy_eV": 100, "distance_Å": {"r²SCAN": 1.161, "LDA": 1.151, "PBE0": 1.16, "ωB97M-V": 1.161, "Hartree–Fock": 1.175, "MP2": 1.157, "CCSD(T)": 1.162, "ZBL": 1.193, "Kr–C": 1.125, "Molière": 1.187}, "formulas'_errors_in_%_of_r²SCAN's_distance": {"ZBL": 2.8, "Kr–C": -3.1, "Molière": 2.2}, "of_the_methods_but_Hartree–Fock": {"spread_in_%_of_r²SCAN's_distance": 0.9, "against_ZBL": "all stop the atoms closer together"}}, {"energy_eV": 300, "distance_Å": {"r²SCAN": 0.894, "LDA": 0.89, "PBE0": 0.893, "ωB97M-V": 0.894, "Hartree–Fock": 0.899, "MP2": 0.893, "CCSD(T)": 0.895, "ZBL": 0.927, "Kr–C": 0.883, "Molière": 0.95}, "formulas'_errors_in_%_of_r²SCAN's_distance": {"ZBL": 3.7, "Kr–C": -1.2, "Molière": 6.3}, "of_the_methods_but_Hartree–Fock": {"spread_in_%_of_r²SCAN's_distance": 0.5, "against_ZBL": "all stop the atoms closer together"}}, {"energy_eV": 1000, "distance_Å": {"r²SCAN": 0.654, "LDA": 0.653, "PBE0": 0.654, "ωB97M-V": 0.654, "Hartree–Fock": 0.655, "MP2": 0.654, "CCSD(T)": 0.655, "ZBL": 0.675, "Kr–C": 0.647, "Molière": 0.705}, "formulas'_errors_in_%_of_r²SCAN's_distance": {"ZBL": 3.2, "Kr–C": -1.1, "Molière": 7.7}, "of_the_methods_but_Hartree–Fock": {"spread_in_%_of_r²SCAN's_distance": 0.3, "against_ZBL": "all stop the atoms closer together"}}, {"energy_eV": 3000, "distance_Å": {"r²SCAN": 0.4684, "LDA": 0.4677, "PBE0": 0.4683, "ωB97M-V": 0.4684, "Hartree–Fock": 0.4688, "MP2": 0.4686, "CCSD(T)": 0.4686, "ZBL": 0.4822, "Kr–C": 0.4647, "Molière": 0.501}, "formulas'_errors_in_%_of_r²SCAN's_distance": {"ZBL": 2.9, "Kr–C": -0.8, "Molière": 7.0}, "of_the_methods_but_Hartree–Fock": {"spread_in_%_of_r²SCAN's_distance": 0.2, "against_ZBL": "all stop the atoms closer together"}}]}, "momentum_transfer_cross_section": {"about": "The classical scattering integral of 1 − cos θ over the impact area, at that energy in the centre-of-mass frame, by our own quadrature. A calculated curve counts only where it's positive, so the pair's attraction is left out. The nuclear stopping is the energy that the moving atom loses to one at rest, integrated over the impact area, and so is that area times half its loss in a head-on collision. It's for the elements' mean masses, and leaves out electronic stopping.", "values": [{"energy_eV": 100, "area_Å²": {"r²SCAN": 4.92, "LDA": 4.83, "PBE0": 4.92, "ωB97M-V": 4.93, "Hartree–Fock": 5.05, "MP2": 4.92, "CCSD(T)": 4.93, "ZBL": 5.19, "Kr–C": 4.55, "Molière": 5.0}, "formulas'_errors_in_%_of_r²SCAN's_area": {"ZBL": 5.4, "Kr–C": -7.4, "Molière": 1.7}, "nuclear_stopping": {"V on Pb": {"energy_in_the_laboratory_eV": 125, "eV_Å²": {"r²SCAN": 194.0, "ZBL": 205.0}}, "Pb on V": {"energy_in_the_laboratory_eV": 507, "eV_Å²": {"r²SCAN": 790.0, "ZBL": 832.0}}}}, {"energy_eV": 300, "area_Å²": {"r²SCAN": 3.02, "LDA": 2.99, "PBE0": 3.02, "ωB97M-V": 3.02, "Hartree–Fock": 3.07, "MP2": 3.01, "CCSD(T)": 3.03, "ZBL": 3.2, "Kr–C": 2.89, "Molière": 3.3}, "formulas'_errors_in_%_of_r²SCAN's_area": {"ZBL": 5.8, "Kr–C": -4.4, "Molière": 9.0}, "nuclear_stopping": {"V on Pb": {"energy_in_the_laboratory_eV": 374, "eV_Å²": {"r²SCAN": 358.0, "ZBL": 379.0}}, "Pb on V": {"energy_in_the_laboratory_eV": 1520, "eV_Å²": {"r²SCAN": 1460.0, "ZBL": 1540.0}}}}, {"energy_eV": 1000, "area_Å²": {"r²SCAN": 1.64, "LDA": 1.63, "PBE0": 1.64, "ωB97M-V": 1.64, "Hartree–Fock": 1.65, "MP2": 1.64, "CCSD(T)": 1.64, "ZBL": 1.76, "Kr–C": 1.61, "Molière": 1.9}, "formulas'_errors_in_%_of_r²SCAN's_area": {"ZBL": 7.1, "Kr–C": -1.8, "Molière": 15.8}, "nuclear_stopping": {"V on Pb": {"energy_in_the_laboratory_eV": 1246, "eV_Å²": {"r²SCAN": 647.0, "ZBL": 693.0}}, "Pb on V": {"energy_in_the_laboratory_eV": 5067, "eV_Å²": {"r²SCAN": 2630.0, "ZBL": 2820.0}}}}, {"energy_eV": 3000, "area_Å²": {"r²SCAN": 0.882, "LDA": 0.879, "PBE0": 0.882, "ωB97M-V": 0.882, "Hartree–Fock": 0.884, "MP2": 0.882, "CCSD(T)": 0.883, "ZBL": 0.933, "Kr–C": 0.864, "Molière": 1.02}, "formulas'_errors_in_%_of_r²SCAN's_area": {"ZBL": 5.8, "Kr–C": -2.1, "Molière": 15.7}, "nuclear_stopping": {"V on Pb": {"energy_in_the_laboratory_eV": 3738, "eV_Å²": {"r²SCAN": 1040.0, "ZBL": 1110.0}}, "Pb on V": {"energy_in_the_laboratory_eV": 15202, "eV_Å²": {"r²SCAN": 4250.0, "ZBL": 4500.0}}}}]}, "electronic_states": {"about": "In r²SCAN. The screening is the energy as a share of the bare nuclei's repulsion. The spin is the excess of electrons with one spin over those with the other, or 2S. Where S² is well over S(S + 1), the determinant mixes several spin states, and its spin needn't be the true ground state's. Other methods' spins are given where their lowest configuration's differs. A dipole is positive if the second atom's end is. The next configuration's energy is over the lowest's, and is given only where one that was run lies within 1 eV. It has to differ in its numbers of σ, π, δ or φ electrons, or of doubly filled orbitals.", "values": [{"distance_Å": 0.3, "screening": 0.116, "electrons": "37 σ, 44 π, 20 δ, 4 φ", "spin": 1, "S²": 0.75, "highest_filled_level_eV": -2.08, "dipole_D": -2.66, "next_configuration_eV": 0.17, "starts_tried": 7}, {"distance_Å": 0.35, "screening": 0.0901, "electrons": "37 σ, 44 π, 20 δ, 4 φ", "spin": 1, "S²": 0.75, "highest_filled_level_eV": -2.13, "dipole_D": 2.1, "starts_tried": 6}, {"distance_Å": 0.4, "screening": 0.0704, "electrons": "37 σ, 44 π, 20 δ, 4 φ", "spin": 1, "S²": 0.76, "highest_filled_level_eV": -4.04, "dipole_D": 2.82, "starts_tried": 7}, {"distance_Å": 0.45, "screening": 0.056, "electrons": "37 σ, 44 π, 20 δ, 4 φ", "spin": 1, "S²": 0.76, "highest_filled_level_eV": -4.31, "dipole_D": 1.81, "starts_tried": 8}, {"distance_Å": 0.5, "screening": 0.0453, "electrons": "37 σ, 44 π, 20 δ, 4 φ", "spin": 1, "S²": 0.76, "highest_filled_level_eV": -4.4, "dipole_D": -2.26, "starts_tried": 9}, {"distance_Å": 0.6, "screening": 0.0301, "electrons": "38 σ, 43 π, 20 δ, 4 φ", "spin": 1, "S²": 0.76, "highest_filled_level_eV": -3.93, "dipole_D": -3.71, "spin_in_other_methods": {"Hartree–Fock": 3}, "next_configuration_eV": 0.56, "starts_tried": 10}, {"distance_Å": 0.7, "screening": 0.02, "electrons": "38 σ, 43 π, 20 δ, 4 φ", "spin": 1, "S²": 0.76, "highest_filled_level_eV": -3.59, "dipole_D": -2.63, "next_configuration_eV": 0.71, "starts_tried": 12}, {"distance_Å": 0.8, "screening": 0.0137, "electrons": "38 σ, 43 π, 20 δ, 4 φ", "spin": 1, "S²": 0.76, "highest_filled_level_eV": -3.72, "dipole_D": -2.26, "next_configuration_eV": 0.99, "starts_tried": 14}, {"distance_Å": 0.9, "screening": 0.00967, "electrons": "38 σ, 43 π, 20 δ, 4 φ", "spin": 1, "S²": 0.76, "highest_filled_level_eV": -3.92, "dipole_D": -2.43, "next_configuration_eV": 0.81, "starts_tried": 14}, {"distance_Å": 1.0, "screening": 0.007, "electrons": "38 σ, 43 π, 20 δ, 4 φ", "spin": 1, "S²": 0.77, "highest_filled_level_eV": -3.93, "dipole_D": -3.04, "next_configuration_eV": 0.46, "starts_tried": 16}, {"distance_Å": 1.1, "screening": 0.00515, "electrons": "38 σ, 44 π, 19 δ, 4 φ", "spin": 1, "S²": 0.93, "highest_filled_level_eV": -4.51, "dipole_D": -5.51, "next_configuration_eV": 0.03, "starts_tried": 22}, {"distance_Å": 1.2, "screening": 0.00378, "electrons": "38 σ, 44 π, 19 δ, 4 φ", "spin": 1, "S²": 1.12, "highest_filled_level_eV": -4.2, "dipole_D": -5.53, "spin_in_other_methods": {"Hartree–Fock": 7}, "next_configuration_eV": 0.11, "starts_tried": 40}, {"distance_Å": 1.3, "screening": 0.00272, "electrons": "39 σ, 44 π, 18 δ, 4 φ", "spin": 3, "S²": 4.44, "highest_filled_level_eV": -4.67, "dipole_D": -2.36, "spin_in_other_methods": {"Hartree–Fock": 7}, "next_configuration_eV": 0.47, "starts_tried": 28}, {"distance_Å": 1.4, "screening": 0.00193, "electrons": "39 σ, 44 π, 18 δ, 4 φ", "spin": 3, "S²": 4.26, "highest_filled_level_eV": -4.54, "dipole_D": -2.77, "spin_in_other_methods": {"Hartree–Fock": 7}, "next_configuration_eV": 0.72, "starts_tried": 30}, {"distance_Å": 1.5, "screening": 0.00136, "electrons": "39 σ, 44 π, 18 δ, 4 φ", "spin": 3, "S²": 4.16, "highest_filled_level_eV": -4.35, "dipole_D": -2.82, "next_configuration_eV": 0.93, "starts_tried": 27}, {"distance_Å": 1.6, "screening": 0.000951, "electrons": "39 σ, 44 π, 18 δ, 4 φ", "spin": 3, "S²": 4.14, "highest_filled_level_eV": -4.04, "dipole_D": -2.63, "next_configuration_eV": 0.58, "starts_tried": 26}, {"distance_Å": 1.8, "screening": 0.000417, "electrons": "40 σ, 44 π, 17 δ, 4 φ", "spin": 3, "S²": 4.14, "highest_filled_level_eV": -4.51, "dipole_D": -1.84, "next_configuration_eV": 0.21, "starts_tried": 35}, {"distance_Å": 2.0, "screening": 0.000123, "electrons": "40 σ, 44 π, 17 δ, 4 φ", "spin": 3, "S²": 4.4, "highest_filled_level_eV": -4.29, "dipole_D": -2.36, "spin_in_other_methods": {"MP2": 1}, "next_configuration_eV": 0.13, "starts_tried": 37}, {"distance_Å": 2.2, "screening": -2.35e-05, "electrons": "40 σ, 44 π, 17 δ, 4 φ", "spin": 3, "S²": 4.74, "highest_filled_level_eV": -4.11, "dipole_D": -2.73, "spin_in_other_methods": {"Hartree–Fock": "1, though it failed on another state, which may be lower", "MP2": "7, though it failed on another state, which may be lower"}, "next_configuration_eV": 0.01, "starts_tried": 40}, {"distance_Å": 2.4, "screening": -0.00011, "electrons": "41 σ, 42 π, 18 δ, 4 φ", "spin": 5, "S²": 8.79, "highest_filled_level_eV": -3.92, "dipole_D": -2.16, "spin_in_other_methods": {"ωB97M-V": 3, "Hartree–Fock": 1, "MP2": 7}, "next_configuration_eV": 0.05, "starts_tried": 43}]}, "convergence_with_the_basis": [{"distance_Å": 0.45, "r²SCAN_eV": {"double_zeta": 3428.4, "triple_zeta": 3379.8, "quadruple_zeta": 3375.9}, "triple_over_quadruple_in_%": 0.1}, {"distance_Å": 0.9, "r²SCAN_eV": {"double_zeta": 299.7, "triple_zeta": 291.9, "quadruple_zeta": 290.5}, "triple_over_quadruple_in_%": 0.5}, {"distance_Å": 1.5, "r²SCAN_eV": {"double_zeta": 24.97, "triple_zeta": 24.68, "quadruple_zeta": 24.64}, "triple_over_quadruple_in_%": 0.1}, {"distance_Å": 2.0, "r²SCAN_eV": {"double_zeta": 1.616, "triple_zeta": 1.666, "quadruple_zeta": 1.653}, "triple_over_quadruple_in_%": 0.7}], "against_VASP": {"about": "How close VASP's PAW files can come. These are other runs than those above: r²SCAN without spin and with Fermi smearing of 0.3 eV, for the pair and its atoms, so that both codes treat spin and occupations alike. The values are free energies. VASP had its PBE-made files, a cubic box of 11 Å and the stated cutoff. Its error is against PySCF with all electrons, and includes those of its frozen cores, its overlapping spheres, its cutoff and its box, and that of PySCF's basis. The box's reached 3.5% in tests with Cs, at 3 eV. VASP's error is given as a percentage only where the all-electron repulsion is over 3 eV. A null is a run that didn't converge or finish, as VASP's may not where its spheres overlap far.", "values": [{"distance_Å": 1.0, "all_electrons_eV": 187.5, "VASP_eV": {"V and Pb at 400 eV": 22.65, "V_pv and Pb_d at 400 eV": 123.2, "V_sv_GW and Pb_sv_GW at 900 eV": 227.1}, "error_in_%": {"V and Pb at 400 eV": -87.9, "V_pv and Pb_d at 400 eV": -34.3, "V_sv_GW and Pb_sv_GW at 900 eV": 21.2}}, {"distance_Å": 1.1, "all_electrons_eV": 124.4, "VASP_eV": {"V and Pb at 400 eV": 16.14, "V_pv and Pb_d at 400 eV": 81.09, "V_sv_GW and Pb_sv_GW at 900 eV": 141.1}, "error_in_%": {"V and Pb at 400 eV": -87.0, "V_pv and Pb_d at 400 eV": -34.8, "V_sv_GW and Pb_sv_GW at 900 eV": 13.4}}, {"distance_Å": 1.2, "all_electrons_eV": 83.23, "VASP_eV": {"V and Pb at 400 eV": 12.17, "V_pv and Pb_d at 400 eV": 55.63, "V_sv_GW and Pb_sv_GW at 900 eV": 89.43}, "error_in_%": {"V and Pb at 400 eV": -85.4, "V_pv and Pb_d at 400 eV": -33.2, "V_sv_GW and Pb_sv_GW at 900 eV": 7.4}}, {"distance_Å": 1.3, "all_electrons_eV": 55.43, "VASP_eV": {"V and Pb at 400 eV": 9.511, "V_pv and Pb_d at 400 eV": 39.4, "V_sv_GW and Pb_sv_GW at 900 eV": 57.58}, "error_in_%": {"V and Pb at 400 eV": -82.8, "V_pv and Pb_d at 400 eV": -28.9, "V_sv_GW and Pb_sv_GW at 900 eV": 3.9}}, {"distance_Å": 1.4, "all_electrons_eV": 36.44, "VASP_eV": {"V and Pb at 400 eV": 7.5, "V_pv and Pb_d at 400 eV": 28.22, "V_sv_GW and Pb_sv_GW at 900 eV": 37.09}, "error_in_%": {"V and Pb at 400 eV": -79.4, "V_pv and Pb_d at 400 eV": -22.6, "V_sv_GW and Pb_sv_GW at 900 eV": 1.8}}, {"distance_Å": 1.5, "all_electrons_eV": 23.54, "VASP_eV": {"V and Pb at 400 eV": 5.809, "V_pv and Pb_d at 400 eV": 20.02, "V_sv_GW and Pb_sv_GW at 900 eV": 23.71}, "error_in_%": {"V and Pb at 400 eV": -75.3, "V_pv and Pb_d at 400 eV": -15.0, "V_sv_GW and Pb_sv_GW at 900 eV": 0.7}}, {"distance_Å": 1.6, "all_electrons_eV": 14.85, "VASP_eV": {"V and Pb at 400 eV": 4.301, "V_pv and Pb_d at 400 eV": 13.72, "V_sv_GW and Pb_sv_GW at 900 eV": 14.93}, "error_in_%": {"V and Pb at 400 eV": -71.0, "V_pv and Pb_d at 400 eV": -7.6, "V_sv_GW and Pb_sv_GW at 900 eV": 0.5}}, {"distance_Å": 1.8, "all_electrons_eV": 4.959, "VASP_eV": {"V and Pb at 400 eV": 1.678, "V_pv and Pb_d at 400 eV": 5.068, "V_sv_GW and Pb_sv_GW at 900 eV": 5.017}, "error_in_%": {"V and Pb at 400 eV": -66.2, "V_pv and Pb_d at 400 eV": 2.2, "V_sv_GW and Pb_sv_GW at 900 eV": 1.2}}, {"distance_Å": 2.0, "all_electrons_eV": 0.335, "VASP_eV": {"V and Pb at 400 eV": -0.499, "V_pv and Pb_d at 400 eV": 0.449, "V_sv_GW and Pb_sv_GW at 900 eV": 0.373}}, {"distance_Å": 2.2, "all_electrons_eV": -1.695, "VASP_eV": {"V and Pb at 400 eV": -1.901, "V_pv and Pb_d at 400 eV": -1.625, "V_sv_GW and Pb_sv_GW at 900 eV": -1.664}}]}, "notes_on_the_results": {"doubts": ["At 1.6 Å a coupled-cluster amplitude is over 0.25, so one determinant describes the pair poorly, and MP2 and CCSD(T) are less sure there."]}, "run_times": ["a free atom's levels in PySCF, in r²SCAN and then Hartree–Fock, to choose its frozen core, 2 runs (1 atoms): 5 to 9 s each on 16 vCPUs (AMD EPYC).", "all-electron runs of a free atom in PySCF: a search of its configurations in r²SCAN, and then LDA, PBE0, ωB97M-V, Hartree–Fock, MP2 and CCSD(T), 2 runs (1 atoms): 93 to 179 s each on 16 vCPUs (AMD EPYC).", "all-electron runs of the pair at each distance in PySCF: a search of its configurations in r²SCAN, and then LDA, PBE0, ωB97M-V, Hartree–Fock, MP2 and CCSD(T) (2 atoms): 12,176 s on 32 vCPUs (Intel Xeon).", "a search of the pair's configurations, in all-electron Hartree–Fock in PySCF (2 atoms): 9,334 s on 32 vCPUs (Intel Xeon).", "all-electron runs of a free atom in PySCF, from each high-spin filling of its s and d orbitals: r²SCAN, LDA, PBE0, ωB97M-V, Hartree–Fock, MP2 and CCSD(T) (1 atoms): 87 s on 16 vCPUs (Intel Xeon).", "all-electron r²SCAN single points without spin in PySCF, of the pair and its atoms (2 atoms): 270 s on 16 vCPUs (AMD EPYC)."]}